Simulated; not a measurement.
{"formula": "ThMn4Al8", "space_group": "I4/mmm", "property": "orbital make-up of the electronic states", "method": {"name": "r²SCAN, with Löwdin's projections of the states", "program": "our DFT code", "known_error": "In our tests on 61 crystals, our DFT code and VASP agreed within 0.05 eV on a centre and 1 point on a share nine times in ten, but another choice of orbitals often changes a share by 10 to 60% of itself, and typically moves a centre by 0.1 eV, or by 0.3 for an early metal's d and 0.7 for a metal's p."}, "notes": ["Our DFT code projects the states on free atoms' orbitals, made orthogonal by Löwdin's method, and our own script averages over energy, so counts and shares are approximate.", "A shell's centre is the mean energy of the middle 80% of its filled states, over all its element's atoms, and its marks are the means around their 10% and 90% points. Its count includes its share of the bonds, so a formally empty shell has one too.", "Energies are from the Fermi level, and states are counted down to −12 eV, or −17 for Th 6d and Al 3p. A shell may have gaps between its marks, so its centre is a mean and needn't be a level. Weight in a distant band can pull a mark far out, and the centre too.", "Densities of states are of both spins, and are converged to about 5%, except beside narrow peaks and in dips. Those at the Fermi level are averaged over about 0.1 eV, so beside a steep edge they take in its tail.", "The rest of the states lies in shells that aren't named, such as most elements' outer s, or in no orbital, as between the atoms. Most metals' empty p shells aren't projected on, so their neighbours' counts and shares take in part of that weight.", "The d shell of Th is wide enough to take in part of the neighbours' states, so its weight in the filled states and at the Fermi level can be too high.", "The f shell of Th is empty in the free atom, so its count is mixed in from other states, and its weight in the filled states and at the Fermi level depends much on the projection.", "These states are calculated without spin–orbit coupling, which would split Th 5f and Th 6d.", "The remaining notes are on the crystal's structure and ground state.", "A non-collinear magnetic order, of which none was calculated, may be lower.", "r²SCAN can give a metal moments that are too large, or that the real one lacks, and can choose the wrong order."], "values": {"filled_shells": {"Th 6d": {"electrons_per_atom": 3.2, "centre_eV": -2.83, "lower_mark_eV": -6.3, "upper_mark_eV": -0.7}, "Th 5f": {"electrons_per_atom": 0.5, "centre_eV": -1.57, "lower_mark_eV": -4.2, "upper_mark_eV": -0.3}, "Mn 3d": {"electrons_per_atom": 5.8, "centre_eV": -2.59, "lower_mark_eV": -4.2, "upper_mark_eV": -0.7}, "Al 3p": {"electrons_per_atom": 2.2, "centre_eV": -3.69, "lower_mark_eV": -7.7, "upper_mark_eV": -1.0}}, "states_at_the_fermi_level_per_eV_per_atom": 0.44, "mean_states_per_eV_per_atom_in_ranges_from_the_fermi_level": {"−1.5 to 0 eV": 0.54, "−0.3 to 0 eV": 0.32, "0 to 0.3 eV": 0.6, "0 to 1.5 eV": 0.63}, "shares_at_the_fermi_level_percent": {"Mn 3d": 47, "Al 3p": 25, "Th 6d": 8, "Th 5f": 5, "the rest": 15}, "states_at_the_fermi_level_per_eV_per_atom_of_its_element": {"Th 6d": 0.45, "Th 5f": 0.28, "Mn 3d": 0.68, "Al 3p": 0.18}}, "structure": {"cell": {"a": 9, "c": 5.128}, "sites": [["Th", "2a", 0, 0, 0], ["Mn", "8f", 0.25, 0.25, 0.25], ["Al", "8i", 0.3463, 0, 0], ["Al", "8j", 0.2747, 0.5, 0]], "relaxed_in": "r²SCAN", "starting_structure": "a calculated one from the Materials Project"}, "ground_state": {"method": "r²SCAN", "program": "our DFT code", "energy_above_hull_meV_per_atom": 0, "magnetic_order": "antiferromagnetic"}, "notes_on_the_results": {"notes": ["Within 1.5 eV of the Fermi level the density of states, per eV and atom and averaged over about 0.1 eV, is highest (0.79) at +1.30 eV. Within 1.5 eV of the Fermi level it is lowest (0.29) at −0.15 eV."]}, "run_times": {"this_property": ["Our DFT code, r²SCAN single point with density of states (26 atoms, 112 k-points, 832-point k-mesh for the density of states, spin-polarised): 98 s on 16 vCPUs (AMD EPYC)."]}}